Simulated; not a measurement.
{"formula": "La2Ir4AlGe3", "space_group": "P-4m2", "property": "orbital make-up of the electronic states", "method": {"name": "r²SCAN, with Löwdin's projections of the states", "program": "our DFT code", "known_error": "In our tests on 61 crystals, our DFT code and VASP agreed within 0.05 eV on a centre and 1 point on a share nine times in ten, but another choice of orbitals often changes a share by 10 to 60% of itself, and typically moves a centre by 0.1 eV, or by 0.3 for an early metal's d and 0.7 for a metal's p."}, "notes": ["Our DFT code projects the states on free atoms' orbitals, made orthogonal by Löwdin's method, and our own script averages over energy, so counts and shares are approximate.", "A shell's centre is the mean energy of the middle 80% of its filled states, over all its element's atoms, and its marks are the means around their 10% and 90% points. Its count includes its share of the bonds, so a formally empty shell has one too.", "Energies are from the Fermi level, and states are counted down to −12 eV, or −17 for La 5d, Al 3p, Ge 4s and Ge 4p. A shell may have gaps between its marks, so its centre is a mean and needn't be a level. Weight in a distant band can pull a mark far out, and the centre too.", "Densities of states are of both spins, and are converged to about 5%, except beside narrow peaks and in dips. Those at the Fermi level are averaged over about 0.1 eV, so beside a steep edge they take in its tail.", "The rest of the states lies in shells that aren't named, such as most elements' outer s, or in no orbital, as between the atoms. Most metals' empty p shells aren't projected on, so their neighbours' counts and shares take in part of that weight.", "The d shell of La is wide enough to take in part of the neighbours' states, so its weight in the filled states and at the Fermi level can be too high.", "The f shell of La is empty in the free atom, so its count is mixed in from other states, and its weight in the filled states and at the Fermi level depends much on the projection.", "These states are calculated without spin–orbit coupling, which would split Ir 5d."], "values": {"filled_shells": {"La 5d": {"electrons_per_atom": 2.1, "centre_eV": -2.93, "lower_mark_eV": -7.9, "upper_mark_eV": -0.3}, "La 4f": {"electrons_per_atom": 0.2, "centre_eV": -2.06, "lower_mark_eV": -5.0, "upper_mark_eV": -0.2}, "Ir 5d": {"electrons_per_atom": 8.1, "centre_eV": -2.97, "lower_mark_eV": -5.1, "upper_mark_eV": -1.3}, "Al 3p": {"electrons_per_atom": 1.9, "centre_eV": -3.91, "lower_mark_eV": -9.9, "upper_mark_eV": -0.4}, "Ge 4s": {"electrons_per_atom": 1.3, "centre_eV": -9.5, "lower_mark_eV": -10.6, "upper_mark_eV": -3.9}, "Ge 4p": {"electrons_per_atom": 2.8, "centre_eV": -4.02, "lower_mark_eV": -6.5, "upper_mark_eV": -0.9}}, "states_at_the_fermi_level_per_eV_per_atom": 0.64, "mean_states_per_eV_per_atom_in_ranges_from_the_fermi_level": {"−1.5 to 0 eV": 0.5, "−0.3 to 0 eV": 0.62, "0 to 0.3 eV": 0.53, "0 to 1.5 eV": 0.5}, "shares_at_the_fermi_level_percent": {"Ir 5d": 32, "La 5d": 26, "Ge 4p": 21, "Al 3p": 9, "La 4f": 3, "Ge 4s": 2, "the rest": 7}, "states_at_the_fermi_level_per_eV_per_atom_of_its_element": {"La 5d": 0.84, "La 4f": 0.11, "Ir 5d": 0.51, "Al 3p": 0.56, "Ge 4s": 0.039, "Ge 4p": 0.45}}, "structure": {"cell": {"a": 4.239, "c": 10.389}, "sites": [["La", "2g", 0, 0.5, 0.2519], ["Ir", "1a", 0, 0, 0], ["Ir", "1b", 0.5, 0.5, 0], ["Ir", "2g", 0, 0.5, 0.632], ["Al", "1c", 0.5, 0.5, 0.5], ["Ge", "1d", 0, 0, 0.5], ["Ge", "2g", 0, 0.5, 0.872]], "relaxed_in": "r²SCAN", "starting_structure": "a calculated one from the Alexandria database"}, "ground_state": {"method": "r²SCAN", "program": "our DFT code", "energy_above_hull_meV_per_atom": 27, "magnetic_order": "none"}, "notes_on_the_results": {"notes": ["Within 1.5 eV of the Fermi level the density of states, per eV and atom and averaged over about 0.1 eV, is highest (0.68) at the lower end of that range. Within 1.5 eV of the Fermi level it is lowest (0.34) at the upper end of that range."]}, "run_times": {"this_property": ["Our DFT code, r²SCAN single point with density of states (10 atoms, 324 k-points, 1,792-point k-mesh for the density of states): 31 s on 16 vCPUs (AMD EPYC)."]}}